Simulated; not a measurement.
{"formula": "AgSn2Se4", "space_group": "Fd-3m", "property": "orbital make-up of the electronic states", "method": {"name": "r²SCAN+rVV10, with Löwdin's projections of the states", "program": "our DFT code", "known_error": "In our tests on 61 crystals, our DFT code and VASP agreed within 0.05 eV on a centre and 1 point on a share nine times in ten, but another choice of orbitals often changes a share by 10 to 60% of itself, and typically moves a centre by 0.1 eV, or by 0.3 for an early metal's d and 0.7 for a metal's p."}, "notes": ["Our DFT code projects the states on free atoms' orbitals, made orthogonal by Löwdin's method, and our own script averages over energy, so counts and shares are approximate.", "A shell's centre is the mean energy of the middle 80% of its filled states, over all its element's atoms, and its marks are the means around their 10% and 90% points. Its count includes its share of the bonds, so a formally empty shell has one too.", "Energies are from the Fermi level, and states are counted down to −12 eV, or −17 for Sn 5s, Sn 5p and Se 4p. A shell may have gaps between its marks, so its centre is a mean and needn't be a level. Weight in a distant band can pull a mark far out, and the centre too.", "Densities of states are of both spins, and are converged to about 5%, except beside narrow peaks and in dips. Those at the Fermi level are averaged over about 0.1 eV, so beside a steep edge they take in its tail.", "The rest of the states lies in shells that aren't named, such as most elements' outer s, or in no orbital, as between the atoms. Most metals' empty p shells aren't projected on, so their neighbours' counts and shares take in part of that weight.", "These states are calculated without spin–orbit coupling, which would split Se 4p and Sn 5p."], "structure": {"origin_choice": 2, "cell": {"a": 11.374}, "sites": [["Ag", "8a", 0.125, 0.125, 0.125], ["Sn", "16d", 0.5, 0.5, 0.5], ["Se", "32e", 0.256, 0.256, 0.256]], "relaxed_in": "r²SCAN+rVV10", "starting_structure": "a calculated one from the Alexandria database"}, "values": {"filled_shells": {"Ag 4d": {"electrons_per_atom": 9.8, "centre_eV": -4.38, "lower_mark_eV": -5.3, "upper_mark_eV": -2.4}, "Sn 5s": {"electrons_per_atom": 1.5, "centre_eV": -7.73, "lower_mark_eV": -12.3, "upper_mark_eV": -1.9}, "Sn 5p": {"electrons_per_atom": 2.0, "centre_eV": null, "lower_mark_eV": null, "upper_mark_eV": -2.8}, "Se 4p": {"electrons_per_atom": 4.5, "centre_eV": -3.52, "lower_mark_eV": -6.6, "upper_mark_eV": -1.5}}, "states_at_the_fermi_level_per_eV_per_atom": 0.44, "mean_states_per_eV_per_atom_in_ranges_from_the_fermi_level": {"−1.5 to 0 eV": 0.19, "−0.3 to 0 eV": 0.31, "0 to 0.3 eV": 0.58, "0 to 1.5 eV": 0.29}, "shares_at_the_fermi_level_percent": {"Se 4p": 58, "Sn 5s": 32, "Ag 4d": 2, "Sn 5p": 2, "the rest": 6}, "states_at_the_fermi_level_per_eV_per_atom_of_its_element": {"Ag 4d": 0.07, "Sn 5s": 0.48, "Sn 5p": 0.034, "Se 4p": 0.45}}, "ground_state": {"method": "r²SCAN+rVV10", "program": "our DFT code", "energy_above_hull_meV_per_atom": 52, "magnetic_order": "none"}, "notes_on_the_results": {"notes": ["Part of Sn 5p lies far down, among the s bands, which pull its lower mark down to −14.0 eV, and can pull its centre too, which comes out at −5.93 eV, so neither is given as a value.", "Within 1.5 eV of the Fermi level the density of states, per eV and atom and averaged over about 0.1 eV, is highest (0.91) at the lower end of that range. Within 1.5 eV of the Fermi level it is lowest (0.000) at +1.20 eV."]}, "run_times": {"this_property": ["Our DFT code, r²SCAN+rVV10 single point with density of states (14 atoms, 6×6×6 k-mesh, 10×10×10 k-mesh for the density of states): 18 s on 16 vCPUs (AMD EPYC)."]}}